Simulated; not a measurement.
{"formula": "Cu2ZrBr6", "space_group": "R-3", "property": "one free layer's structure and bands, and the energy to peel it off the crystal", "method": {"name": "r²SCAN+rVV10, with HSE06 for the gap that is marked so", "program": "dft", "known_error": "In our tests its exfoliation energies lay within the wide scatter of measurements for three crystals and 35% under the one measurement for a fourth, the gaps of 11 monolayers were on average a fifth narrower than tunnelling spectra give on a substrate (which itself narrows them), and the ionisation energies of three dichalcogenides were within 0.15 eV of the usual values on a substrate, so that with the narrow gaps their affinities came out 0.4 to 0.6 eV too large, while wide-gap BN's ionisation energy was 1.5 eV too small. Those tests were all without HSE06."}, "notes": ["The layer's values leave out spin–orbit coupling.", "The shortest contact between the crystal's layers is Br–Br.", "The layer was relaxed with about 14 Å of vacuum between its images, keeping its symmetry, and wasn't tested for distortions or unstable vibrations. Its cell is converged to about 0.3% by its stress, with any steps made between relaxations in fixed cells.", "The space group and the ground state are the bulk crystal's, as are the sizes of the errors in the later notes, though their warnings about the method hold for the layer too.", "The remaining notes are on the crystal's structure and ground state.", "r²SCAN binds monovalent Cu in halides too weakly against divalent Cu and the metal, by 0.3 to 0.5 eV for each Cu atom in our tests against measurement. So it makes the real CuCl, CuBr and CuI unstable, and halides with less Cu too stable.", "r²SCAN+rVV10 puts Cu's and Ag's filled d levels too high, so such a compound's gap is typically 1 to 2 eV too narrow, and can close."], "caution": "Some of these results are doubtful; see the notes after them.", "structure": {"free_layer": {"layer_group_in_its_standard_setting": "p-3", "cell": {"a": 6.662, "b": 6.662, "gamma": 120.0}, "columns": ["element", "x", "y", "height_Å"], "atoms": [["Cu", 0.3333, 0.6667, -1.24], ["Cu", 0.6667, 0.3333, 1.24], ["Zr", 0.0, 0.0, 0.0], ["Br", 0.3269, 0.313, -1.567], ["Br", 0.687, 0.0139, -1.567], ["Br", 0.9861, 0.6731, -1.567], ["Br", 0.0139, 0.3269, 1.567], ["Br", 0.313, 0.9861, 1.567], ["Br", 0.6731, 0.687, 1.567]], "relaxed_in": "r²SCAN+rVV10"}, "bulk_crystal": {"cell": {"a": 6.662, "c": 18.773}, "sites": [["Cu", "6c", 0, 0, 0.2581], ["Zr", "3a", 0, 0, 0], ["Br", "18f", 0.0172, 0.3289, 0.083]], "relaxed_in": "r²SCAN+rVV10", "starting_structure": "a calculated one, made by putting other elements into a structure from the Materials Project or the Crystallography Open Database and relaxing it with the learned potential PET-OMat"}}, "values": {"exfoliation_energy_meV_per_Å2": 16.0, "exfoliation_energy_meV_per_atom": 69, "layer_band_gap_eV": 1.48, "layer_gap_is_direct": false, "layer_least_direct_gap_eV": 1.61, "layer_valence_top_at": "Γ", "layer_conduction_bottom_at": "M", "layer_band_gap_hse06_eV": 2.57, "layer_ionisation_energy_eV": 5.88, "layer_electron_affinity_eV": 4.41, "layer_magnetic_order": "none", "layer_thickness_between_outermost_nuclei_Å": 3.13, "layer_strain_when_freed_percent": 0.0, "layer_spacing_in_the_crystal_Å": 6.26, "shortest_contact_between_layers_Å": 3.82}, "ground_state": {"method": "r²SCAN+rVV10", "program": "dft", "energy_above_hull_meV_per_atom": 33, "magnetic_order": "none"}, "notes_on_the_results": {"notes": ["Where the edges lie is less sure than the gap, since other valleys may come close.", "In HSE06, by the DFT code, at the same positions and without spin–orbit coupling, the layer's gap is 2.57 eV, indirect by 0.22 eV. The crystal's gap in HSE06 is 2.54 eV."]}, "run_times": {"this_property": ["r²SCAN+rVV10 single point, 9 runs (9 atoms): from 5 s to 37 s (both of those: 80 k-points) on 4 vCPUs (Intel Xeon), summing to 3.7 min.", "r²SCAN+rVV10 relaxation in a fixed cell (9 atoms, 16 k-points, cell with vacuum, 5 steps): 14 s on 4 vCPUs (Intel Xeon).", "r²SCAN+rVV10 single point with band energies (9 atoms, 16 k-points, bands at 20 k-points, cell with vacuum): 46 s on 4 vCPUs (Intel Xeon).", "r²SCAN+rVV10 single point with band energies (9 atoms, 16 k-points, bands at 50 k-points, cell with vacuum): 16 s on 16 vCPUs (Intel Xeon).", "HSE06 single point with band energies (9 atoms, 32 k-points, bands at 2 k-points, cell with vacuum): 36 s on 32 vCPUs (Intel Xeon).", "HSE06 single point with band energies (9 atoms, 4×4×4 k-mesh, bands at 2 k-points): 33 s on 16 vCPUs (Intel Xeon).", "Together these used 51 vCPU-minutes."]}}